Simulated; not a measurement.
{"formula": "LiBaAs", "space_group": "P-6m2", "property": "point defect", "of": {"defect": "interstitial As"}, "method": {"name": "r²SCAN+rVV10 supercell at one k-point, searched from several starting structures in PBEsol, corrected for its size, and set against HSE06's band edges", "program": "VASP 6.6.1, with our DFT code for the band edges and the permittivity, and pydefect 0.10.1 for the correction"}, "notes": ["Charges from −1 to −3 were calculated, in a supercell of 48 atoms whose images lie 11.9 Å apart. There, at one mean-value k-point, away from Γ, VASP relaxed eight defect structures with PBEsol, and then, with r²SCAN+rVV10, the best at each charge that the defect held. A relaxation stops, often at its first step in the second functional, once it is predicted to gain under 4 meV more in the first or 8 meV in the second, and that gain is counted. One that runs out of steps may have up to 50 meV left. The size correction (after Kumagai and Oba) uses a static permittivity of 14 to 31 by axis.", "Only its likeliest places were calculated, so a lower one may have been missed. Only the nearest neighbours are listed, so longer bonds may be left out.", "The remaining notes are on the crystal's structure and ground state.", "A real form can lie above another if it is made at high pressure or temperature. DFT can also misrank two forms, as r²SCAN puts rutile above anatase, and hcp Co above bcc."], "caution": "Some of these results are doubtful; see the notes after them.", "values": {"host_band_gap_eV": 1.22, "stable_charges": null, "transition_levels": [{"charges": "0/-1", "above_valence_band_eV": null, "below_conduction_band_eV": null}], "formation_energy_with_fermi_level_at_valence_band_top_eV": {"0": null, "-1": 2.52}, "formation_energy_with_fermi_level_in_mid_gap_eV": 1.91, "growth_for_these_energies": {"favours_the_defect": "most", "chemical_potentials_from_elements_at_0_K_eV": {"As": -1.48}, "in_equilibrium_with": ["solid Li₄BaAs₂ from OQMD", "solid Ba₅As₄ (structure by analogy)"]}, "opposite_growth": {"chemical_potentials_from_elements_at_0_K_eV": {"As": -3.24}, "in_equilibrium_with": ["solid Li₄BaAs₂ from OQMD", "solid Ba₅As₃ from the Materials Project"], "adds_to_formation_energy_eV": 1.77}}, "structure": {"cell": {"a": 4.506, "c": 4.571}, "sites": [["Li", "1a", 0, 0, 0], ["Ba", "1d", "1/3", "2/3", 0.5], ["As", "1e", "2/3", "1/3", 0]], "relaxed_in": "r²SCAN+rVV10", "starting_structure": "a calculated one from the Materials Project"}, "ground_state": {"method": "r²SCAN+rVV10", "program": "our DFT code", "energy_above_hull_meV_per_atom": 44, "magnetic_order": "none"}, "notes_on_the_results": {"notes": ["Aligned by the mean electrostatic potential, HSE06's valence-band top lies 0.24 eV below r²SCAN+rVV10's, and its conduction-band bottom 0.09 eV above r²SCAN+rVV10's, whose gap is 0.89 eV with the supercell's settings. Unless it is said below, a deep level stays put while those edges move, so its depth changes by that edge's shift.", "The level (0/−1) isn't settled: at a charge of 0, the search for a trapped hole found only one that has at most a quarter of its orbital on any one atom, and whose depth this method can't give. Such a carrier can still be a small polaron that one atom shares with its neighbours. By r²SCAN or r²SCAN+rVV10, with the self-interaction taken out, most that we examined had over two thirds of their orbital on seven atoms. It isn't known whether the defect can turn positive.", "At a charge of −1, it has 1 As at 2.46 Å and 3 Li at 2.67 Å, and one As atom has moved 1.2 Å away from it.", "From its element at 0 K, whatever else that would form, it costs 1.48 eV less.", "These further numbers aren't settled. At a charge of 0 the search for a trapped hole found one that is bound by 0.36 eV, but only 24% of it lies on its leading atom. The distortion that traps the hole costs 0.18 eV, so that its light would peak at 0.68 eV.", "A separate search, for the crystal's doping limits, found this defect lower, with a formation energy at the valence-band top of 1.94 eV at a charge of +3, 1.85 eV at +2 and 1.74 eV at +1. So which charges are stable isn't settled, nor is any level or energy that this undercuts.", "These numbers aren't settled, and are only for information. The charges that came out stable are 0 and −1. With the Fermi level at the valence-band top, the formation energy came out at 2.51 eV or less at a charge of 0. A bound isn't a run's energy, but that of the next charge with a weakly bound carrier added.", "The remaining notes are on the crystal's structure and ground state.", "The crystal lies 44 meV per atom above another structure of this formula, one built by analogy with a form of LiBaP, in space group P6_3/mmc.", "At its size, the gap in r²SCAN+rVV10 is typically 20 to 40% too narrow, by our tests, and can be under half the real one."], "on_the_method": {"known_error": "This sort of defect wasn't checked systematically, but donors' levels deeper than 0.1 eV were 0.4 eV from measured ones on average, and anion vacancies' 0.6 eV; formation energies were 0.5 eV off for Schottky and Frenkel pairs, nearly all in halides, and a like calculation of neutral oxygen vacancies was 0.8 eV off."}}, "run_times": {"this_property": ["Our DFT code, r²SCAN single point, 2 runs (3 atoms): 7 s (5×5×5 k-mesh) and 7 s (8×8×8 k-mesh) on 4 vCPUs (AMD EPYC).", "Our DFT code, r²SCAN single point with band energies, 2 runs (3 atoms, 7×7×7 k-mesh): 7 s (bands at 3 k-points) and 11 s (bands at 133 k-points) on 4 vCPUs (AMD EPYC).", "Our DFT code, HSE06 single point with band energies (3 atoms, 6×6×6 k-mesh, bands at 1 k-point): 21 s on 16 vCPUs (AMD EPYC).", "Our DFT code, r²SCAN single point with band energies (3 atoms, 7×7×7 k-mesh, bands at 4 k-points): 8 s on 4 vCPUs (Intel Xeon).", "Our DFT code, r²SCAN DFPT Γ-point phonons, permittivity and Born charges with their ground state (3 atoms, 7×7×7 k-mesh, further k-points of its own for the field's response): 59 s on 4 vCPUs (Intel Xeon).", "pydefect, finite-size charge corrections, 13 runs: 2 to 3 s each on 4 vCPUs (AMD EPYC), summing to 27 s.", "Its runs, timed or not, include those on the perfect crystal, and any on an element, but not those behind its hull of competing phases."]}}